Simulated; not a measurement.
{"formula": "Cs3CePu2Te6", "space_group": "C2/m", "property": "refractive index and optical absorption", "method": {"name": "r²SCAN+rVV10 by independent particles, moved to HSE06's gap, without excitons, local fields, phonons or spin–orbit coupling", "program": "dft", "known_error": "We have no test on magnets, and in our tests on 54 other crystals with direct gaps over 1.2 eV, it missed the refractive index measured below the gap by 3% on average."}, "notes": ["Spin–orbit coupling, which is left out, splits a partly filled f shell, and may change the gap and this spectrum markedly.", "The onsets share the error of HSE06's gap. We have no test on such magnets, and in our tests on four magnetic dioxides of actinides HSE06 missed the measured gap by 0.3 eV on average.", "The remaining notes are on the crystal's structure and ground state.", "r²SCAN leaves the 4f electron of trivalent Ce at the Fermi level, which can make an insulator a metal. A partly filled 4f shell has several states in r²SCAN, and a calculation can end in one that is up to 0.1 eV per atom above the lowest.", "A partly filled 5f shell has several states in r²SCAN, and a calculation can end in one that is up to 0.1 eV per atom above the lowest, with another gap and another ranking of the magnetic orders.", "Beside the open 4f shell of trivalent Ce, Eu or Yb, the gap in r²SCAN+rVV10 usually opens at the 4f levels, and was 4 to 8 times too narrow in our tests on five oxides.", "r²SCAN+rVV10 can choose the wrong magnetic order, or give one to a crystal that really has none."], "caution": "Some of these results are doubtful; see the notes after them.", "structure": {"cell": {"a": 8.089, "b": 13.893, "c": 9.212, "beta": 106.93}, "sites": [["Cs", "2a", 0, 0, 0], ["Cs", "4g", 0, 0.3351, 0], ["Ce", "2d", 0, 0.5, 0.5], ["Pu", "4h", 0, 0.1668, 0.5], ["Te", "4i", 0.2275, 0, 0.6932], ["Te", "8j", 0.2332, 0.3312, 0.6945]], "relaxed_in": "r²SCAN+rVV10", "starting_structure": "a calculated one from the Alexandria database"}, "values": {"refractive_index_at_long_wavelengths": 2.32, "electronic_permittivity": 5.39, "refractive_index_at_589_nm": 2.5, "refractive_index_at_589_nm_by_polarisation": {"nearly perpendicular to the ab plane": 2.32, "at 3° from a": 2.58, "along b": 2.59}, "birefringence_at_long_wavelengths": 0.174, "birefringence_at_589_nm": 0.269, "abbe_number": null, "onset_of_direct_absorption_at_1_per_μm_eV": 2.34, "onset_above_band_gap_eV": 0.72, "onset_of_direct_absorption_at_10_per_μm_eV": 3.13, "direct_absorption_at_589_nm_per_μm": 0.13, "efficiency_of_an_ideal_solar_cell_0.5_μm_thick_by_direct_absorption_percent": 12.5}, "ground_state": {"method": "r²SCAN+rVV10", "program": "dft", "energy_above_hull_meV_per_atom": 0, "magnetic_order": "ferromagnetic", "kind_of_order_is_decided_in_this_method": false}, "notes_on_the_results": {"notes": ["Every transition is moved up by 1.44 eV, which makes the least direct gap 1.79 eV, as in HSE06. The band gap in HSE06 is 1.62 eV, and without phonons nothing is absorbed between the two.", "The transition across r²SCAN+rVV10's least direct gap, at Γ, is forbidden or nearly so: its Kane energy 2|p|²/m is under 0.01 eV. The first transition at that point whose mean Kane energy is 1 eV or more lies 1.85 eV higher.", "Direct absorption that is under 1 per μm, but can still matter in a thick piece, begins at the least direct gap of 1.79 eV.", "Some polarisation reaches 1 per μm at 1.79 eV, but from 1.87 to 2.32 eV none does, and only at 2.90 eV do they all. The first polarisation lies along b and the last nearly perpendicular to the ab plane, 90° apart. In between, the strongest absorption falls back to 0.04 per μm, at 2.18 eV.", "Up to 9 eV, the mean ε₂, smoothed by 0.1 eV, has peaks of 5.9 at 5.4 eV and 7.5 at 7.0 eV.", "Light of 589 nm lies above the direct gap, so the index there is the real part of a complex one, which we haven't tested and which can change fast with the wavelength. The mean index rises by 0.1766 from 656 to 486 nm, for an Abbe number of 8.5, which doesn't count, since the crystal absorbs at or near those wavelengths.", "Sunlight (AM1.5G) offers 24.7 mA/cm² above the band gap of 1.62 eV, of which a film 500 nm thick on a mirror, with no reflection at its front, absorbs 10.4 by direct transitions. With only the radiative loss of a perfect absorber with that gap, a film's efficiency would be 12.5%. That is as uncertain as the absorption near the edge.", "The shift exceeds the gap that it corrects, so the strength of the absorption near the edge is uncertain. Where that absorption is strong, the index is uncertain too, even at long wavelengths. In a magnet one shift for all transitions is crude, and those within an ion's own shell, which colour many such crystals, are missing. With Pu, spin–orbit coupling could lower the edge by anything from almost nothing to about 1.2 eV, and no value from this spectrum is corrected for that. If p, d or f levels of Pu and Te form a band edge, spin–orbit coupling mixes them, which can brighten a weak or forbidden transition, though not one that parity forbids, and can shrink the spread between polarisations. r²SCAN+rVV10 misplaces the f levels of Ce and Pu, so the transitions from or to them are unreliable.", "A weaker band lies below the main absorption, and the onset at 1 per μm may be either's.", "The remaining notes are on the crystal's structure and ground state.", "The ground state's moments on plutonium are the spins alone, without the orbital moments that spin–orbit coupling brings. The real moments on plutonium, and their order, may be quite different, or they may vanish.", "The magnetic order is undecided, since the runs disagree on how the lowest states rank.", "The magnetic order is in doubt, since the runs that ranked the orders may have filled the orbitals differently.", "An earlier run with moments ended about 16 meV per atom below the ground state that is given, in a state of the electrons that the final runs didn't find again. So the crystal's energy is probably too high by about that, and the differences between its magnetic orders are in doubt."]}, "run_times": {"this_property": ["HSE06 single point with band energies, with its SCF unconverged (12 atoms, 18 k-points, bands at 4 k-points, spin-polarised): 84 s on 16 vCPUs (AMD EPYC).", "HSE06 single point with band energies, 2 runs (12 atoms, 18 k-points, bands at 4 k-points, spin-polarised): 12 to 72 min each on 16 vCPUs (Intel Xeon).", "PBEsol+U single point, 2 runs (12 atoms, 8 k-points, spin-polarised): 35 s to 2.4 min each on 4 vCPUs (Intel Xeon).", "PBEsol+U search for the lowest filling of the orbitals (12 atoms, 8 k-points, spin-polarised, light settings): 7.7 min on 4 vCPUs (Intel Xeon).", "r²SCAN+rVV10 single point with independent-particle optics, with its SCF unconverged (12 atoms, 100 k-points, 119 empty bands, spin-polarised): 2.4 min on 16 vCPUs (AMD EPYC).", "r²SCAN+rVV10 single point with independent-particle optics (12 atoms, 100 k-points, 119 empty bands, k·p interpolation between the k-points, spin-polarised): 22 min on 32 vCPUs (Intel Xeon).", "r²SCAN+rVV10 single point with independent-particle optics (12 atoms, 100 k-points, 1 k-point for the optics, 54 empty bands, spin-polarised): 5.3 min on 16 vCPUs (Intel Xeon).", "Together these used 37 vCPU-hours."]}}